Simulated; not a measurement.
{"formula": "LiIO3", "space_group": "P6_3", "property": "lattice thermal conductivity", "of": {"temperature_K": 300}, "method": {"name": "the phonons' Boltzmann equation with three-phonon, four-phonon and isotope scattering, and wave-like tunnelling between branches, on forces from r²SCAN", "program": "Our DFT code, phono3py 4.13 and FourPhonon 1.3, with our own scripts for the force constants", "known_error": "In our test of r²SCAN near 300 K on 7 crystals with such strongly damped phonons, it was typically a factor of 1.4 from the measured value, and mostly too low."}, "notes": ["The conductivity is a mean over directions, for the perfect lattice as it is at 0 K, whether or not that survives to this temperature.", "The force constants were fitted to the forces in 142 randomly displaced supercells, with Born charges found by perturbation theory in our DFT code with r²SCAN.", "The strongest bonds set the cubic forces' share, which says little of a loosely held atom.", "The carriers' medians are weighted by the heat that each mode carries, and that of the free path needn't be the product of the other two. These medians follow whichever modes still carry the heat, so more scattering can raise them.", "Branches are counted from the lowest at each wavevector.", "The phonons' mesh has 891 wavevectors, and a listed mode's share of the heat is that of all its equivalent wavevectors together. The modes nearest Γ also stand for the longer waves that the mesh misses, so their shares, and those of the lowest frequencies, depend on the mesh.", "Tunnelling between branches is in the conductivity, and is left out of the shares of the heat and of the medians.", "Wavevectors q are in the reciprocal axes of the conventional cell.", "The values leave out spin–orbit coupling.", "The remaining notes are on the crystal's structure and ground state.", "The gap in r²SCAN is typically 20 to 30% too narrow, by our tests."], "caution": "Some of these results are doubtful; see the notes after them.", "values": {"conductivity_W_per_m_K": 2.3, "conductivity_by_axis_W_per_m_K": {"a": 2.2, "b": 2.2, "c": 2.5}, "isotopically_pure_conductivity_W_per_m_K": 2.3, "conductivity_in_100_nm_grains_W_per_m_K": 2.0, "conductivity_by_axis_within_one_100_nm_grain_W_per_m_K": {"a": 1.9, "b": 1.9, "c": 2.0}, "frequency_below_which_heat_is_carried_in_100_nm_grains_cm-1": {"50%": 69, "90%": 226}, "percent_of_heat_by_the_lowest_three_branches_in_100_nm_grains": 66, "lattice_thermal_diffusivity_mm2_per_s": 0.96, "isochoric_heat_capacity_MJ_per_m3_K": 2.39, "heat_carriers": {"median_free_path_nm": 7.4, "median_speed_km_per_s": 2.2, "median_lifetime_ps": 3.3, "percent_of_heat_capacity_that_carries_half_the_heat": 2.1}, "frequency_below_which_heat_is_carried_cm-1": {"50%": 60, "90%": 200}, "percent_of_heat_by_frequency_cm-1": {"0 to 50": 39, "50 to 100": 38, "100 to 150": 9, "150 to 200": 4, "200 to 250": 3, "250 to 300": 1, "300 to 350": 2, "over 350": 4}, "percent_of_heat_by_branch": {"1": 18, "2": 27, "3": 26, "4": 6, "5": 5, "6": 2, "7 to 30": 16}, "modes_that_carry_the_most_heat": [{"branch": 3, "at": "q = (0, 0, 1/11)", "equivalent_wavevectors": 2, "frequency_cm-1": 25, "speed_km_per_s": 4.2, "lifetime_ps": 55, "percent_of_heat": 5.0}, {"branch": 2, "at": "q = (1/9, 0, 1/11)", "equivalent_wavevectors": 12, "frequency_cm-1": 26, "speed_km_per_s": 2.6, "lifetime_ps": 21, "percent_of_heat": 5.0}, {"branch": 3, "at": "q = (1/9, 0, 0)", "equivalent_wavevectors": 6, "frequency_cm-1": 35, "speed_km_per_s": 4.4, "lifetime_ps": 9.4, "percent_of_heat": 3.9}, {"branch": 3, "at": "q = (1/9, 0, 1/11)", "equivalent_wavevectors": 12, "frequency_cm-1": 44, "speed_km_per_s": 4.3, "lifetime_ps": 6.2, "percent_of_heat": 3.9}, {"branch": 2, "at": "q = (1/9, 0, 0)", "equivalent_wavevectors": 6, "frequency_cm-1": 21, "speed_km_per_s": 2.5, "lifetime_ps": 19, "percent_of_heat": 2.5}, {"branch": 2, "at": "q = (1/9, 0, 2/11)", "equivalent_wavevectors": 12, "frequency_cm-1": 37, "speed_km_per_s": 2.4, "lifetime_ps": 12, "percent_of_heat": 1.9}, {"branch": 1, "at": "q = (1/9, 0, 0)", "equivalent_wavevectors": 6, "frequency_cm-1": 19, "speed_km_per_s": 2.4, "lifetime_ps": 14, "percent_of_heat": 1.7}, {"branch": 1, "at": "q = (1/9, 0, 1/11)", "equivalent_wavevectors": 12, "frequency_cm-1": 23, "speed_km_per_s": 2.3, "lifetime_ps": 9.4, "percent_of_heat": 1.6}], "heat_capacity_weighted_anharmonic_linewidth_percent_of_frequency": 5.4, "cubic_forces_at_classical_thermal_displacements_percent_of_harmonic": 17, "four_phonon_percent_of_heat_carrying_phonons_scattering": 11, "tunnelling_percent_of_conductivity": 15}, "measured": ["Measured: thermal conductivity 1.27 W/(m K) (α, single crystal, in the basal plane).", "Measured: thermal conductivity 1.27 W/(m K) (in the basal plane, 298 K).", "Measured: thermal conductivity 0.65 W/(m K) (along c, 300 K).", "Measured: thermal conductivity 1.27 W/(m K) (in the basal plane, 300 K)."], "structure": {"cell": {"a": 5.477, "c": 5.142}, "sites": [["Li", "2a", 0, 0, 0], ["I", "2b", "1/3", "2/3", 0.0716], ["O", "6c", 0.0956, 0.7551, 0.2376]], "relaxed_in": "r²SCAN", "starting_structure": "a measured one from the Crystallography Open Database"}, "ground_state": {"method": "r²SCAN", "program": "our DFT code", "energy_above_hull_meV_per_atom": 0, "magnetic_order": "none"}, "repeats": [{"of": "the phonons' Boltzmann equation", "report": ["Lattice thermal conductivity at 300 K: 2.39 W/(m K), as a mean over directions. phono3py solved the phonons' Boltzmann equation with three-phonon and isotope scattering, and FourPhonon's rates of four-phonon scattering. The force constants were fitted to the forces of VASP's r²SCAN in 142 randomly displaced supercells, with Born charges found by perturbation theory in our DFT code with r²SCAN. VASP repeated the displaced supercells, on our DFT code's structure, and its restoring forces differ by 1.9%. The whole fit was made again, to its forces alone.", "It is 2.30 in the plane of a and b, and 2.57 along c.", "The heat capacity is 2.39 MJ/(m³ K). In displacements as large as classical thermal motion's, the cubic forces are 17% of the harmonic ones. The strongest bonds set that figure, which says little of a loosely held atom. Over all the modes, most of which carry little heat, the phonons' widths are on average 5.2% of their frequencies. Four-phonon collisions make 14% of the scattering of those that carry the heat.", "Half of the heat is carried by phonons below 60 cm⁻¹, and nine tenths below 203, in a spectrum that reaches 833 and whose widest gap runs from 505 to 734. Half is carried by free paths of over 8.0 nm, in modes that hold 2.1% of the heat capacity. Half is carried by phonons that are faster than 2.3 km/s, and half by those that live longer than 3.4 ps. These medians follow whichever modes still carry the heat, so more scattering can raise them.", "It would be 15% higher without four-phonon scattering, the same with one isotope of each element, and 1% lower by relaxation times, which treat every collision as resisting the flow. Tunnelling between modes gives 14% of it, or 0.34 W/(m K), which is left out of the shares of the heat above. Our own correction for the longest sound waves, which phono3py's mesh samples poorly, gives 9% of it. In grains of 100 nm, whose walls scatter every phonon, it is 2.05 W/(m K), or 86% as much. That includes 0.34 W/(m K) of tunnelling, which was calculated again with the walls' scattering added to the modes' widths. Tunnelling isn't calculated again for the mean values without four-phonon scattering and with one isotope of each element, but is held at 0.34 W/(m K).", "At 300 K its phonons are strongly damped. Heat then also shifts their frequencies, which is left out, and can change the value by a third or more.", "Any Born charges are our DFT code's, and the same programs solved the Boltzmann equation for both."], "run_times": {"this_calculation": ["phono3py and FourPhonon, phonon Boltzmann transport with three-phonon scattering and randomly sampled four-phonon processes, after a fit of force constants to given forces (10 atoms, 891 three-phonon q-points): 4.6 min on 16 vCPUs (AMD EPYC)."]}}], "notes_on_the_results": {"notes": ["The conductivity would be 12% higher without four-phonon scattering, and 1% lower in the relaxation-time approximation.", "Our own correction for the longest sound waves, which phono3py's mesh samples poorly, gives 9% of the conductivity.", "The grains' walls are taken to scatter every phonon. The conductivity in grains includes 0.35 W/(m K) of tunnelling, which was calculated again with the walls' scattering added to the modes' widths. The values by axis within one grain include tunnelling.", "Tunnelling isn't calculated again for the mean values without four-phonon scattering and with one isotope of each element, but is held at 0.35 W/(m K).", "By the fitted force constants, the lowest optical mode at Γ is 96 cm⁻¹, moving the atoms mostly perpendicular to c, with 69% of its kinetic energy on I and 27% on O; and the lowest mode of the waves that double the cell, at M, is 45 cm⁻¹, moving the atoms mostly perpendicular to c, with 50% of its kinetic energy on I and 45% on O. A mode can be low because its atoms are heavy, so these shares needn't show which atom is held most loosely.", "At 300 K its phonons are strongly damped. Heat then also shifts their frequencies, which is left out, and can change the value by a third or more.", "A separate calculation of its harmonic spectrum, by frozen waves, found no imaginary mode at its own wavevectors."]}, "run_times": {"this_property": ["Our DFT code, r²SCAN single point, 134 runs: from 11 s (30 atoms, 9 k-points) to 26 s (50 atoms, 2×2×2 k-mesh) on 4 vCPUs (AMD EPYC), summing to 37 min.", "Our DFT code, r²SCAN single point, 12 runs (50 atoms): from 9 s to 13 s (both of those: 9 k-points) on 16 vCPUs (AMD EPYC), summing to 2.2 min.", "Our DFT code, r²SCAN DFPT permittivity and Born charges with their ground state (10 atoms, 5×5×5 k-mesh, further k-points of its own for the field's response): 8 s on 16 vCPUs (Intel Xeon).", "phono3py and FourPhonon, phonon Boltzmann transport with three-phonon scattering and randomly sampled four-phonon processes, after a fit of force constants to given forces (10 atoms, 891 three-phonon q-points): 4.0 min on 16 vCPUs (AMD EPYC)."]}}